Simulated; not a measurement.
{"formula": "Zr5Fe4Zn", "space_group": "P4/mmm", "property": "magnetic moments under pressure", "method": {"name": "r²SCAN, from cells of slightly less and more volume with the shape and atoms relaxed, at 0 K", "program": "dft", "known_error": "In our tests of r²SCAN on three strongly magnetic metals, the net moment's fall with pressure was within 12% of the measured one in two of them, but three times too small in YFe₂, and in 29 crystals whose d ln m/d ln V was 1 or more, another meta-GGA found no magnetic order in half, and typically differed by a factor of two in the rest."}, "notes": ["The remaining notes are on the crystal's structure and ground state.", "r²SCAN puts the magnetic metals Cr, Fe and Co too low in energy beside many of their compounds, so one that has been made can seem unstable, most of all where that element is among its competing phases.", "r²SCAN can give a metal moments that are too large, or that the real one lacks, and can choose the wrong order."], "values": {"log_moment_slope_with_log_volume": 2.74, "hydrostatic_bulk_modulus_GPa": 120}, "structure": {"cell": {"a": 3.229, "c": 16.031}, "sites": [["Zr", "1a", 0, 0, 0], ["Zr", "2g", 0, 0, 0.1953], ["Zr", "2g", 0, 0, 0.3901], ["Fe", "2h", 0.5, 0.5, 0.0981], ["Fe", "2h", 0.5, 0.5, 0.296], ["Zn", "1d", 0.5, 0.5, 0.5]], "relaxed_in": "r²SCAN", "starting_structure": "a calculated one from the Alexandria database"}, "ground_state": {"method": "r²SCAN", "program": "dft", "energy_above_hull_meV_per_atom": 95, "magnetic_order": "antiferromagnetic"}, "notes_on_the_results": {"notes": ["With 2% less and more volume (steps of 0.02 in ln V), and the shape and atoms relaxed, in the same magnetic order, the pressure changes by +2.52 and −2.26 GPa, which is a bulk modulus of 120 GPa. Each 1% of volume changes a by 0.32% and c by 0.36%.", "The integral of the spin density's size, which is 0.85 μB per atom, changes by −5.20% when squeezed and by +5.76% when stretched, so d ln m/d ln V is 2.74."]}, "run_times": {"this_property": ["r²SCAN relaxation in a fixed cell, 5 runs (10 atoms, 512 k-points, spin-polarised): from 30 s (2 steps) to 60 s (4 steps) on 16 vCPUs (AMD EPYC), summing to 3.8 min."]}}